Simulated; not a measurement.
{"property": "capture of carriers at a defect's level", "host": "monoclinic HfO₂", "formula": "HfO2", "space_group": "P2_1/c", "defect": "Nb on a site of Hf next to S on a site of O", "symbol": "Nb_Hf–S_O", "level": "(+2/+1)", "lies_on": "site 2 of O's 2 kinds (3 Hf at a mean 2.08 Å in the crystal)", "series": ["Capture at the levels of Nb_Hf–S_O in monoclinic HfO₂", "Capture at the (+2/+1) level of Nb_Hf in monoclinic HfO₂, alone and with a neighbouring defect", "Capture at the (+2/+1) level of S_O in monoclinic HfO₂, alone and with a neighbouring defect"], "method": "Every value is calculated by DFT, and not measured, in our plane-wave PAW DFT code. Each is under its method's name: the screened hybrid HSE06; DD-r²SCAN, which is r²SCAN with a share of 1/ε∞ = 0.22 of unscreened exact exchange; the middle-range hybrid HISS; or plain r²SCAN, whose gap is too narrow. The cell has 144 sites, on r²SCAN's lattice, with one mean-value k-point and smooth cutoffs centred on 510 eV (HSE06 and HISS) and 540 eV (DD-r²SCAN and r²SCAN). Each charge's start came from a search of many sites, shapes and spins in r²SCAN and HSE06, on an earlier build. HSE06 relaxed those starts. To find two states that a downhill path joins, one charge's structure is then given the other charge and relaxed. Each method relaxed both states at those spins, and followed each along the line through the minima, with closed shells kept unpolarised. Lower electronic states were searched for at both minima's structures, and not at the other points. The points take a looser SCF tolerance than the default, which moved a test's energy by under 0.2 meV. Where the carrier leaves its orbital on the defect, the difference of the two curves is extended as a straight line. Levels have Kumagai and Oba's correction (Phys. Rev. B 89, 195205), and count from that method's own band edges. The ions beyond the cell are added, as a second vibration that a point charge displaces, to the relaxation energies, Huang–Rhys factors, light, barriers and cross-sections. Cross-sections follow Alkauskas, Yan and Van de Walle (Phys. Rev. B 90, 075202), on each method's anharmonic curves. All take HSE06's electron–phonon coupling with the bands within 26 meV of the edge, uncorrected for the cell's charge, and a point charge's Sommerfeld factor at HSE06's harmonic mean mass. That analysis is by our own code. There is no spin–orbit coupling, dispersion term, vibrational entropy or narrowing of the gap by vibrations.", "lab_check": {"result": "This kind missed most of the marks that were set before it was compared with measurements. Only its levels passed. The figures are HSE06's, mostly for Si, Ge and GaN, and no gate oxide or silicon nitride was checked.", "levels": "Passed in HSE06 and DD-r²SCAN, and missed in the other two. 55 of 57 were found, and missed by 0.13 eV on average (10% of the gap), and by up to 0.67. DD-r²SCAN's missed by 0.13, HISS's by 0.18 and r²SCAN's by 0.28. Differences within a host missed by 0.14 eV, which is 90% of their mean size, though those over 0.2 eV had the right sign in 93% of pairs. The only three in oxides (Ga₂O₃ and ZnO) were all about 0.4 eV too shallow (34 to 71% of their depth). HSE06's gaps of GaN and AlN are 8% too narrow, and the other hybrids' 5 to 16% too wide. Oxides' gaps may be further off.", "relaxation_energies": "Missed. 20 were too large by 0.17 eV on average (53% of the measured mean), as an offset and not a factor, and the other hybrids' were larger still. In GaN about 0.07 eV of that comes from how the measured ones are defined. Changes within a host were good to 28%, and those over 0.1 eV had the right sign in 96% of pairs. Ten phonon energies were 37% too low, largely as they leave out the ions beyond the cell.", "light": "Missed. All 16 energies were too low, by 0.45 eV on average (17%; DD-r²SCAN's missed by 12% and HISS's by 11%) and by up to 1.3 in ZnO, though changes over 0.2 eV within a host all had the right sign. Ten widths in GaN were within 11% on average, but their order was unreliable.", "cross_sections": "Missed badly. 30 of 44 got a value. The 16 that release under three times their relaxation energy were off by a median factor of 10, and by up to 10⁵. The other 14 were off by a median factor of about 6,000, and by up to 10¹⁰ or more, nearly all too low, as were all 7 at attractive centres.", "barriers": "Missed. The cross-sections' own had a value for only 11, which missed by 0.02 eV on average, or as much as their size. Of the 16 classical barriers on the curves, 8 were under 0.1 eV, and the rest were 0.12 to 2.3 eV. So a high barrier or a small cross-section here doesn't show that the real capture is slow."}, "known_error": "A random sample, of 69 levels of 25 defects, was repeated in HSE06 in a cell about twice as large, at one k-point. In gaps over 2 eV the levels moved by 0.3% of the gap on average, the relaxation energies by 1.5% of their mean and the barriers by 5% of theirs. In narrower gaps those were 1.3%, 7% and 27%, the last mostly in a few cases. Cross-sections typically moved under twofold, but at worst by over 10⁵ (in Ge). By the later, fuller set of those repeats, about one in nine distances between the minima, and one in seven Huang–Rhys factors, moved by 10% or more. Searching 26 crossings in all coordinates changed their barriers by about 20% of their mean, and lowered 5 by over 0.1 eV. In a small cell, VASP's HSE06 repeated 172 sums of the two relaxation energies to 0.3% of their mean in the wider gaps, and to 0.5% in the narrower. In one more it ended in another electronic state, and was 55% higher. A barrier that rests on an extended curve is rough. Searching 61 defects again, with three times the random moves, found a lower state at 7 of their 183 stable charges (4%).", "definitions": "Q is the mass-weighted distance along the straight line from the higher charge's minimum (x = 0) to the lower's (x = 1). A charge's relaxation energy is its energy at the other's structure above its own minimum. Its phonon energy is from the cell's curvature along Q about that minimum, and its Huang–Rhys factor counts the phonons in its relaxation. A barrier on the curves is the least classical energy at which the two states meet, with the carrier at its band's edge. Tunnelling or a crossing off the line can make a real activation energy far lower, and a repulsive centre's field adds to it. Marcus's is (released − λ)²/4λ, for the mean relaxation energy λ, where the two are within twofold. A capture is inverted if it releases more than the final charge's relaxation energy. Light's energies are vertical ones, between the level and that band's edge. They're given where they lie in the gap and both charges keep the carrier on the defect, and don't show that it glows. A width is at half height, for a Gaussian. It takes one vibration along the line for all those in the cell, and so is narrower than they would give wherever soft and stiff ones both take part. A cross-section is for direct capture by many phonons alone, into one final structure, and is the coefficient over √(3kT/m), with the density-of-states mass. It leaves out capture through excited or hydrogen-like states, other vibrations, Auger capture and light, so a real one can be far larger. The carrier is taken to be in its band, though many oxides trap holes by themselves. A host's atom between the sites, with an empty site beside it, has sometimes just swung aside by about 1 Å, with its bonds whole. A small v is a vacancy.", "notes_with_values_in_HSE06_unless_they_name_another_method": ["In this host HSE06 traps a hole with no defect, about 0.11 eV from its band's edge. So a defect binds one only by as much as its level is deeper than that.", "Some of these results are doubtful; see the notes after them."], "band_gap_eV": {"HSE06": 5.72, "DD-r²SCAN": 6.58, "HISS": 6.58, "r²SCAN": 4.59}, "level_above_valence_band_eV": {"HSE06": 1.3, "DD-r²SCAN": 1.7, "HISS": 1.75, "r²SCAN": 0.61}, "distance_between_the_minima_u½Å": {"HSE06": 2.96, "DD-r²SCAN": 3.0, "HISS": 3.01, "r²SCAN": 2.75}, "longest_move_of_an_atom_Å": {"HSE06": 0.33, "DD-r²SCAN": 0.34, "HISS": 0.35, "r²SCAN": 0.31}, "part_of_each_relaxation_energy_from_ions_beyond_the_cell_eV": 0.28, "states": [{"charge": 2, "net_spin_μB": 1, "structure_in_HSE06": "One Nb lies 0.30 Å from a 7-fold site of Hf, with 6 O at 1.91 to 2.20 Å and 1 S at 2.36 Å. One S lies between the sites, with 7 O at 2.28 to 2.91 Å, 1 Nb at 2.36 Å and 3 Hf at 2.48 to 2.92 Å. A 3-fold site of O is empty, 2.34 Å from the Nb and 1.01 Å from the S. Those two atoms are 2.36 Å apart.", "relaxation_is_a_rough_one_from_an_extended_curve_in": "r²SCAN", "relaxation_energy_eV": {"HSE06": 1.08, "DD-r²SCAN": 1.13, "HISS": 1.19, "r²SCAN": 0.94}, "phonon_energy_meV": {"HSE06": 30, "DD-r²SCAN": 30, "HISS": 32, "r²SCAN": 29}, "Huang_Rhys_factor": {"HSE06": 30.0, "DD-r²SCAN": 31.0, "HISS": 32.0, "r²SCAN": 26.0}}, {"charge": 1, "net_spin_μB": 0, "structure_in_HSE06": "One Nb lies on a 7-fold site of Hf, with 6 O at 1.92 to 2.24 Å and 1 S at 2.32 Å. One S lies 0.71 Å from a 3-fold site of O, with 1 Nb at 2.32 Å, 2 Hf at 2.41 to 2.57 Å and 9 O at 2.63 to 2.99 Å. Those two atoms are 2.32 Å apart. Only an atom's twelve nearest neighbours are counted, and others may be as near as the last.", "relaxation_energy_eV": {"HSE06": 1.43, "DD-r²SCAN": 1.49, "HISS": 1.57, "r²SCAN": 1.24}, "phonon_energy_meV": {"HSE06": 34, "DD-r²SCAN": 35, "HISS": 36, "r²SCAN": 34}, "Huang_Rhys_factor": {"HSE06": 37.0, "DD-r²SCAN": 38.0, "HISS": 39.0, "r²SCAN": 32.0}}], "electron_capture": {"reaction": "Nb_Hf–S_O(+2) + e⁻ → Nb_Hf–S_O(+1)", "centre": "attractive", "energy_released_eV": {"HSE06": 4.42, "DD-r²SCAN": 4.88, "HISS": 4.82, "r²SCAN": 3.98}, "barrier_rests_on_an_extended_curve_in": "DD-r²SCAN", "Marcus's_barrier_eV": {"HSE06": 1.99, "DD-r²SCAN": 2.44, "HISS": 2.15, "r²SCAN": 1.92}, "emitted_light_eV": {"HSE06": 2.99, "DD-r²SCAN": 3.39, "HISS": 3.25, "r²SCAN": 2.74}, "its_width_at_0_K_eV": {"HSE06": 0.6, "DD-r²SCAN": 0.61, "HISS": 0.63, "r²SCAN": 0.57}, "absorbed_light_that_frees_the_carrier_eV": {"HSE06": 5.5, "DD-r²SCAN": 6.01, "HISS": 6.01}, "doubts_on_the_cross_section": "In HSE06 the capture releases over three times its relaxation energy, where one vibration gives far too little, and other routes usually take over. An attractive centre often captures much faster through its hydrogen-like states.", "direct_multiphonon_cross_section_at_300_K_cm²": {"HSE06": "under 1e-24", "DD-r²SCAN": "under 1e-24", "HISS": "under 1e-24", "r²SCAN": "under 1e-24"}, "in_HSE06": {"coupling_eV_per_u½Å": 0.024, "coupling_taken_at": "Nb_Hf–S_O(+1)", "Sommerfeld_factor_at_300_K": 21.0}}, "hole_capture": {"reaction": "Nb_Hf–S_O(+1) + h⁺ → Nb_Hf–S_O(+2)", "centre": "repulsive", "energy_released_eV": {"HSE06": 1.3, "DD-r²SCAN": 1.7, "HISS": 1.75, "r²SCAN": 0.61}, "barrier_rests_on_an_extended_curve_in": "HSE06, DD-r²SCAN, HISS and r²SCAN", "barrier_on_the_curves_eV": {"HSE06": 0.02, "r²SCAN": 0.03}, "Marcus's_barrier_eV": {"HSE06": 0.0, "DD-r²SCAN": 0.03, "HISS": 0.03, "r²SCAN": 0.05}, "emitted_light_eV": {"HSE06": 0.22, "DD-r²SCAN": 0.57, "HISS": 0.56}, "absorbed_light_that_frees_the_carrier_eV": {"HSE06": 2.73, "DD-r²SCAN": 3.19, "HISS": 3.32, "r²SCAN": 1.85}, "direct_multiphonon_cross_section_at_300_K_cm²": {"HSE06": 1.2e-17, "DD-r²SCAN": 1.4e-18, "HISS": 1.6e-18, "r²SCAN": 4.6e-18}, "its_range_among_the_hybrids_in_decades": 0.9, "in_HSE06": {"coupling_eV_per_u½Å": 0.019, "coupling_taken_at": "Nb_Hf–S_O(+2)", "Sommerfeld_factor_at_300_K": 0.0014, "coefficient_at_300_K_cm³_per_s": 8.2e-11, "cross_section_cm²": {"150 K": 1.7e-18, "450 K": 3e-17}, "its_activation_energy_near_300_K_eV": 0.06}}, "agreement_between_methods": {"the_level_lies": {"in the gap's lower half": "HSE06, DD-r²SCAN, HISS and r²SCAN"}, "the_lower_barrier_on_the_curves_is": {"the hole's": "HSE06, DD-r²SCAN, HISS and r²SCAN"}, "the_electron's_capture_is": {"inverted": "HSE06, DD-r²SCAN, HISS and r²SCAN"}, "the_hole's_capture_is": {"inverted": "HSE06, DD-r²SCAN and HISS", "not inverted": "r²SCAN"}, "range_of_λ_among_the_hybrids_as_percent_of_its_mean": 9}, "atoms_in_HSE06": {"orbital_that_takes_the_carrier": "By Löwdin's projections at x = 0.5 and one k-point, which can make like atoms differ, it has 48% on S1 (mostly p) and 20% on O6 (mostly p), and 2% on the half of the atoms that is furthest from the defect.", "bonds_and_near_distances_that_change_most_Å_from_+2_to_+1": ["S1–O6 2.28 → 2.69", "Hf1–S1 2.924 → 2.565", "Hf3–S1 2.770 → 3.024", "Hf5–S1 3.459 → 3.600", "O10–Hf6 2.281 → 2.179", "Hf4–O5 2.361 → 2.281", "O5–Nb1 2.173 → 2.245"], "columns": "atom | place at x = 0, in Å from the defect's middle | move to x = 1, in Å | moments at x = 0 and 1, in μB | Bader charges likewise", "nearest_atoms": ["Nb1 | -0.80 -1.29 0.21 | 0.01 0.03 0.02 | 0.02 0.00 | 2.81 2.80", "S1 | 0.25 0.82 0.34 | 0.01 -0.03 -0.33 | 0.46 0.00 | -0.67 -1.06", "O1 | 0.95 -2.05 0.34 | -0.01 -0.03 0.05 | 0.00 0.00 | -1.26 -1.27", "O2 | -1.31 -2.56 -1.20 | 0.02 0.01 0.02 | 0.00 0.00 | -1.34 -1.34", "O3 | -1.71 -2.60 1.37 | -0.02 -0.03 0.01 | 0.00 0.00 | -1.33 -1.35", "O4 | -2.25 -0.04 1.12 | 0.00 0.00 0.00 | 0.00 0.00 | -1.36 -1.36", "O6 | 0.01 -0.57 2.13 | -0.09 -0.10 0.11 | 0.28 0.00 | -1.18 -1.32", "Hf1 | -0.21 1.17 -2.52 | 0.02 -0.01 0.04 | 0.04 0.00 | 2.74 2.71", "Hf2 | 2.52 1.64 -0.26 | -0.01 0.01 0.00 | 0.02 0.00 | 2.69 2.68", "O7 | 1.54 2.13 -2.10 | 0.03 0.03 -0.05 | 0.02 0.00 | -1.36 -1.36", "O8 | 1.25 3.21 0.36 | 0.02 0.03 -0.01 | 0.01 0.00 | -1.34 -1.35", "O9 | 0.96 -0.39 -3.09 | 0.00 0.00 -0.02 | 0.00 0.00 | -1.36 -1.36", "Hf3 | -1.07 1.14 2.76 | 0.04 -0.06 -0.03 | 0.00 0.00 | 2.77 2.77", "O10 | -1.24 2.64 -1.25 | -0.07 0.08 -0.05 | 0.04 0.00 | -1.40 -1.41", "Hf4 | -2.84 1.53 -0.26 | 0.02 -0.01 -0.03 | 0.00 0.00 | 2.78 2.78", "Hf5 | 1.86 -1.49 2.35 | -0.07 0.02 0.01 | 0.01 0.00 | 2.78 2.78", "Hf6 | -2.42 3.71 -2.89 | 0.00 0.01 0.00 | 0.00 0.00 | 2.78 2.78"]}, "curves_in_HSE06": {"columns": "x | Q in u½Å | the cell's energy in eV above its own minimum, of Nb_Hf–S_O(+2) | of Nb_Hf–S_O(+1). Brackets mark a point that the curve leaves out, as one charge's electrons are changing their state there or before it, and a dash one that wasn't obtained.", "points": ["-1.58 | -4.67 | 2.397 | (6.643)", "-1.13 | -3.35 | 1.379 | 4.945", "-0.76 | -2.25 | 0.616 | 3.503", "-0.40 | -1.17 | 0.160 | 2.232", "0.00 | 0.00 | 0.000 | 1.147", "0.25 | 0.74 | 0.056 | 0.648", "0.50 | 1.48 | 0.217 | 0.291", "0.75 | 2.22 | 0.468 | 0.074", "1.00 | 2.96 | 0.799 | 0.000", "1.35 | 3.98 | (1.355) | 0.152", "1.68 | 4.97 | – | 0.625", "2.00 | 5.90 | – | 1.435", "2.30 | 6.80 | – | 2.644"]}, "host_crystal": {"primitive_cell_Å": ["5.1136 0.0000 -0.0068", "0.0000 5.1816 0.0000", "-0.8647 0.0000 5.2237"], "supercell_matrix": [[-1, 2, -1], [1, 2, 1], [2, -1, -1]], "nearest_image_Å": 12.4, "means_over_directions_in_r²SCAN": {"optical_permittivity": 4.55, "static_permittivity": 17.6, "mean_longitudinal_optical_phonon_meV": 83}, "masses_of_one_band_and_valley_in_HSE06": {"electron": {"density_of_states": 1.6, "harmonic_mean": 1.3}, "hole": {"density_of_states": 3.1, "harmonic_mean": 2.7}}}, "notes_on_the_results": {"notes_with_values_in_HSE06_unless_they_name_another_method": ["In Nb_Hf–S_O(+2), S has left its site.", "Nb_Hf–S_O(+2) is never the lowest charge (a negative U), by at least 0.47 eV: +3 and +1 are equal at 1.77 eV from the valence band's edge."]}, "run_times": ["HSE06 relaxation and search for lower electronic states in our DFT code, 3 runs (144 atoms): 37 to 39 s each on one H100.", "HSE06 in our DFT code: both charges' relaxations, the points of both curves, and the searches for lower electronic states (144 atoms): 238 s on one H100.", "HSE06 relaxation of the perfect supercell, and band edges in the primitive cell, in our DFT code (144 atoms): 19 s on one H200.", "HSE06 electron–phonon couplings with the band edges in our DFT code (144 atoms): 157 s on one H100.", "DD-r²SCAN in our DFT code: both charges' relaxations, the points of both curves, and the searches for lower electronic states (144 atoms): 328 s on one H100.", "DD-r²SCAN relaxation of the perfect supercell, and band edges in the primitive cell, in our DFT code (144 atoms): 17 s on one H200.", "HISS in our DFT code: both charges' relaxations, the points of both curves, and the searches for lower electronic states (144 atoms): 333 s on one H100.", "HISS relaxation of the perfect supercell, and band edges in the primitive cell, in our DFT code (144 atoms): 49 s on one H200.", "r²SCAN in our DFT code: both charges' relaxations, the points of both curves, and the searches for lower electronic states (144 atoms): 1,186 s on 32 vCPUs (AMD EPYC 9755).", "r²SCAN relaxation of the perfect supercell, and band edges in the primitive cell, in our DFT code (144 atoms): 20 s on 32 vCPUs (AMD EPYC)."]}